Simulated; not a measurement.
{"formula": "CaH2P2O7", "space_group": "C2/c", "property": "point defect", "of": {"defect": "Li on Ca's site"}, "method": {"name": "DD-RSH-CAM supercell at one k-point, with the atoms held where r²SCAN left them after a search in PBEsol, and corrected for its size", "program": "VASP 6.6.1, with our DFT code for the band gap and the permittivities, and pydefect 0.10.1 for the correction", "known_error": "Four deep acceptors' levels were 0.4 to 1.2 eV deeper than measured."}, "notes": ["Charges from +3 to −1 were calculated, in a supercell of 96 atoms whose images lie 10.9 Å apart. There, at one mean-value k-point, away from Γ, VASP relaxed 15 defect structures with PBEsol, and then, with r²SCAN, the best at each charge that the defect held. A relaxation stops, often at its first step in the second functional, once it is predicted to gain under 4 meV more in the first or 8 meV in the second, and that gain is counted. One that runs out of steps may have up to 50 meV left. The size correction (after Kumagai and Oba) uses a static permittivity of 5.0 to 7.0 by axis.", "VASP then ran DD-RSH-CAM on four of the defect's structures and on the perfect cell, with the atoms held. Those are the states that were stable in r²SCAN or might become so, and the hybrid hasn't tested any other charge. The valence-band top is the perfect cell's highest level, moved by r²SCAN's step from its k-point to the true top, and the gap of 10.7 eV is DD-RSH-CAM's by our DFT code. DD-RSH-CAM's share of exact exchange falls from 100% at short range to 42% at long range, which is the inverse of the crystal's electronic permittivity, and is half way between at 0.3 Å.", "This Li has no valence electron left to give once the defect's charge is −1, so at +1 the further holes are on the host's atoms. Only the nearest neighbours are listed, so longer bonds may be left out.", "The remaining notes are on the crystal's structure and ground state.", "The gap in r²SCAN is typically 20 to 30% too narrow, by our tests."], "caution": "Some of these results are doubtful; see the notes after them.", "values": {"host_band_gap_eV": 10.69, "stable_charges": [1, 0, -1], "further_charges_may_be_stable": true, "transition_levels": [{"charges": "+1/0", "above_valence_band_eV": 1.34, "below_conduction_band_eV": 9.35}, {"charges": "0/-1", "above_valence_band_eV": 3.67, "below_conduction_band_eV": 7.02}]}, "structure": {"cell": {"a": 7.355, "b": 8.094, "c": 9.81, "beta": 100.97}, "sites": [["Ca", "4a", 0, 0, 0], ["H", "8f", 0.2138, 0.293, 0.1509], ["P", "8f", 0.1643, 0.3849, 0.6907], ["O", "4e", 0, 0.5252, 0.25], ["O", "8f", 0.0918, 0.24, 0.6049], ["O", "8f", 0.1949, 0.1728, 0.174], ["O", "8f", 0.2433, 0.0206, 0.8755]], "relaxed_in": "r²SCAN", "starting_structure": "a calculated one from the Materials Project"}, "ground_state": {"method": "r²SCAN", "program": "our DFT code", "energy_above_hull_meV_per_atom": 0, "magnetic_order": "none"}, "notes_on_the_results": {"notes": ["As the Fermi level rises through the gap, the defect's charge goes from +1 to 0, then −1. (+1/0) lies 1.34 eV above the valence-band top and 9.35 eV below the conduction-band bottom. (0/−1) lies 3.67 eV above the valence-band top and 7.02 eV below the conduction-band bottom.", "Counting from the valence-band top, the study from r²SCAN's energies, in HSE06's gap of 7.7 eV, has (0/−1) at 2.54 eV. That puts (0/−1) 5.16 eV below HSE06's conduction-band bottom. That study's energy at a charge of 0 isn't plain r²SCAN's, whose self-interaction tends to spread a carrier. The trapped hole's energy is taken from its orbital, as calculated in the same structure without that carrier.", "At a charge of −1, it has 6 O at 2.13 to 2.44 Å, where Ca had 6 O at 2.24 to 2.45 Å. At a charge of 0, with one unpaired electron and 84% of the atoms' spin on one O, it has 4 O at 1.89 to 2.63 Å, where Ca had 6 O at 2.24 to 2.45 Å (of which 2 O are now 2.62 to 2.72 Å away), and lies 0.5 Å off the site. At a charge of +1, it has 3 O at 1.84 to 2.23 Å, where Ca had 6 O at 2.24 to 2.45 Å (of which 3 O are now 2.51 to 2.79 Å away), and lies 0.6 Å off the site, and one O atom has moved 1.5 Å towards the defect's site.", "At a charge of +1, DD-RSH-CAM leaves a force of 2.1 eV/Å, net of any in the perfect cell, on an atom, so that state might gain up to some tenths of an eV by relaxing. With self-interaction taken out, the study in r²SCAN traps a hole 2.54 eV from the valence-band top, at a charge of 0. Methods can differ by half an eV or more on such a carrier, even on one structure.", "No starting structure put a second hole into the first one's distortion, so a state with two may lie lower than any here, which would deepen its level or add one.", "In the study in r²SCAN, the last hole at a charge of +1 is bound hardly more deeply, if at all, than one that traps itself in the perfect crystal, which gains 1.43 eV with its self-interaction avoided. So it may belong or pass to the host, and that charge may not be stable. In our tests on nine oxides of Zn, Cd or main-group metals, DD-RSH-CAM's gap was always wider than the measured one, by 0.7 eV on average. So this gap may be too wide, and levels may lie nearer one edge or both than is given."]}, "run_times": {"this_property": ["Our DFT code, r²SCAN DFPT permittivity and Born charges with their ground state (24 atoms, 30 k-points, further k-points of its own for the field's response): 14 s on 16 vCPUs (AMD EPYC).", "Our DFT code, RPA@r²SCAN dielectric matrix at one q-point with its ground state (24 atoms, 3 k-points, 1,196 empty bands, 150 eV screening cutoff): 40 s on 16 vCPUs (Intel Xeon).", "Our DFT code, DD-RSH-CAM single point (24 atoms, 18 k-points): 48 s on 16 vCPUs (Intel Xeon).", "Our DFT code, DD-RSH-CAM's screened stand-in single point with band energies (24 atoms, 18 k-points, bands at 1 k-point): 74 s on 16 vCPUs (Intel Xeon).", "Our DFT code, r²SCAN single point (24 atoms, 30 k-points): 14 s on 4 vCPUs (AMD EPYC).", "Our DFT code, HSE06 single point with band energies (24 atoms, 18 k-points, bands at 1 k-point): 42 s on 16 vCPUs (AMD EPYC).", "Our DFT code, r²SCAN single point with band energies (24 atoms, 75 k-points, bands at 4 k-points): 4 s on 16 vCPUs (AMD EPYC).", "Our DFT code, r²SCAN DFPT Γ-point phonons, permittivity and Born charges with their ground state (24 atoms, 30 k-points, further k-points of its own for the field's response): 35 s on 16 vCPUs (AMD EPYC).", "pydefect, finite-size charge corrections, 23 runs: 1 to 4 s each on 4 vCPUs, summing to 60 s.", "Its runs, timed or not, include those on the perfect crystal, and the semilocal search for the defect's structures."]}}